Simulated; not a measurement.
{"material": "amorphous Pr₂Zr₂O₇ on 4H-SiC", "family": "amorphous insulators on GaN and silicon carbide", "design": {"channel": "4H-SiC", "host": "Zr", "guest": "Pr", "share": 0.5, "nitrogen": 0}, "what": "one cell of amorphous Pr₂Zr₂O₇", "formula": "Pr18Zr18O63", "method": "Quenched from the melt with the learned potential PET-MAD, which also gave the vibrations, and relaxed with its cell in r²SCAN (our DFT code). The gap with vibrations is from one snapshot, so its difference from the gap at rest is noisy. A gap is at Γ. It passes over one filled level for every 20 anions, and up to as many empty ones that are spread over fewer than ten atoms. The optical permittivity is from r²SCAN in VASP.", "check_against_measurements": {"summary": "Barriers for holes were compared with 18 photoemission values from three groups, mostly of simple oxides on GaN. A change of insulator within one group's values was 0.63 eV off, against 1.03 eV for predicting no change, but among the metal oxides alone it was hardly better than predicting no change. Barriers for electrons failed the same check (1.6 eV off, no better than no change), and oxynitrides, the interface's own dipole and the other properties are unchecked.", "properties": {"barrier for holes": {"bar": "missed, with an error in a change of 0.63 eV, where 0.5 was allowed and predicting no change gives 1.03", "least_change_taken_as_resolved": "0.65 eV"}}, "failed": {"barrier for electrons": "an error in a change of 1.63 eV, against a bar of 0.50 and 1.60 for predicting no change"}}, "known_limit": "Against 12 measured cases on GaN and SiC, ten of this method's conduction edges were within about 0.8 eV, as often high as low. MgO's was about 3 eV too low, and that of an oxide of Al and Ti 1.5 eV too high. So a change in the barrier for electrons between insulators was no better than predicting none. Where our DFT code holds a lanthanide's 4f shell in the core, it uses pslibrary's PAW files with an added f projector. That projector was set by agreement with VASP, so a repeat in VASP isn't wholly independent.", "caveats": ["The learned potential treated Pr as La. DFT has Pr with its 4f shell in the core, so the edges leave out any 4f levels.", "By our own rule, a cell is partly crystallised if its cations' strongest Bragg peak is over half a perfect crystal's. Glassy ones have 0.15 to 0.4 of it, and some lie between.", "The hybrid's gaps of these glasses can miss those of real films by about 2 eV either way. Silica's is 9.9 eV against a measured 8.9 (Afanas'ev and Stesmans, 2000), and MgO's barriers on GaN are 2.3 eV for holes and 0.1 for electrons, against a measured 1.2 and 2.8 (Supardan and colleagues, 2019)."], "quench_ps": 13.8, "partly_crystallised": false, "density_g_cm3": 5.783, "optical_permittivity_zz": 4.161, "gap_ev": {"r2scan": 4.394, "hse06": 5.418, "dielectric_dependent_pbe0": 6.086, "dielectric_dependent_pbe0_with_vibrations": 5.686}, "cations": {"Pr": {"anions_around": 7.056, "median_bond_angstrom": 2.452}, "Zr": {"anions_around": 6.056, "median_bond_angstrom": 2.113}}, "largest_force_left_ev_angstrom": 0.034, "structure_from_learned_potential": {"lattice_angstrom": [[11.538, 0.0, 0.0], [0.0, 11.538, 0.0], [0.0, 0.0, 11.538]], "sites_fractional": [["Zr", 0.0683, 0.3257, 0.239], ["Zr", 0.5022, 0.9406, 0.1111], ["O", 0.0299, 0.0705, 0.6211], ["Pr", 0.8871, 0.7157, 0.5683], ["Pr", 0.2981, 0.1805, 0.0852], ["O", 0.6042, 0.0139, 0.9557], ["Zr", 0.9872, 0.1065, 0.9955], ["Pr", 0.5812, 0.1949, 0.595], ["O", 0.2253, 0.6042, 0.5281], ["O", 0.4348, 0.0695, 0.7016], ["Zr", 0.5164, 0.1027, 0.3456], ["O", 0.7678, 0.4671, 0.4637], ["O", 0.1345, 0.4899, 0.8947], ["Pr", 0.9319, 0.3635, 0.5187], ["O", 0.4489, 0.667, 0.9796], ["O", 0.8545, 0.6414, 0.2496], ["O", 0.4455, 0.2408, 0.413], ["Zr", 0.3559, 0.9573, 0.5868], ["O", 0.6179, 0.8039, 0.1237], ["O", 0.4089, 0.4167, 0.9236], ["Pr", 0.9977, 0.6743, 0.9529], ["Zr", 0.0618, 0.906, 0.7196], ["O", 0.6865, 0.0233, 0.6739], ["O", 0.8827, 0.9032, 0.6863], ["O", 0.1205, 0.1929, 0.3387], ["O", 0.8166, 0.2151, 0.6171], ["O", 0.3123, 0.1839, 0.8839], ["O", 0.1806, 0.3425, 0.0983], ["Pr", 0.7845, 0.9418, 0.8636], ["O", 0.8181, 0.767, 0.9822], ["Zr", 0.8443, 0.0385, 0.5756], ["O", 0.6337, 0.5446, 0.1029], ["Pr", 0.4901, 0.6518, 0.2134], ["O", 0.3685, 0.3378, 0.6593], ["Pr", 0.6417, 0.656, 0.924], ["Zr", 0.0245, 0.3792, 0.977], ["Zr", 0.4868, 0.417, 0.7639], ["Zr", 0.6302, 0.8623, 0.6195], ["O", 0.904, 0.3313, 0.3161], ["Pr", 0.2817, 0.5345, 0.0251], ["O", 0.1331, 0.3521, 0.5964], ["O", 0.1558, 0.9184, 0.3403], ["Zr", 0.5459, 0.3976, 0.0449], ["Zr", 0.3814, 0.6618, 0.601], ["Pr", 0.7757, 0.3359, 0.7936], ["Zr", 0.4677, 0.1124, 0.8671], ["O", 0.4584, 0.8215, 0.6653], ["O", 0.2916, 0.6471, 0.7465], ["O", 0.5038, 0.9946, 0.4859], ["O", 0.0324, 0.7337, 0.7533], ["O", 0.3916, 0.8257, 0.1765], ["O", 0.0114, 0.764, 0.141], ["O", 0.843, 0.0344, 0.0917], ["O", 0.0142, 0.6701, 0.4206], ["O", 0.4039, 0.057, 0.2172], ["O", 0.1963, 0.7312, 0.9832], ["Zr", 0.6217, 0.5377, 0.5259], ["Pr", 0.1948, 0.8688, 0.1445], ["O", 0.0772, 0.8609, 0.5431], ["O", 0.9247, 0.0555, 0.4146], ["Zr", 0.6848, 0.1483, 0.044], ["O", 0.8015, 0.167, 0.913], ["O", 0.6134, 0.5912, 0.352], ["O", 0.662, 0.8105, 0.7842], ["O", 0.7611, 0.894, 0.4978], ["O", 0.4408, 0.532, 0.4903], ["O", 0.6257, 0.3916, 0.6397], ["O", 0.1148, 0.4584, 0.3356], ["O", 0.3847, 0.9782, 0.9812], ["O", 0.6902, 0.3027, 0.1298], ["O", 0.0487, 0.2313, 0.8793], ["O", 0.9999, 0.97, 0.8797], ["O", 0.6768, 0.1564, 0.409], ["O", 0.6309, 0.054, 0.1966], ["O", 0.63, 0.4489, 0.8877], ["O", 0.2497, 0.0859, 0.5319], ["O", 0.9311, 0.5218, 0.6377], ["Pr", 0.1223, 0.54, 0.6971], ["Pr", 0.7525, 0.4749, 0.2587], ["O", 0.3304, 0.8047, 0.4921], ["O", 0.1963, 0.6893, 0.2675], ["O", 0.961, 0.255, 0.1016], ["O", 0.0205, 0.5047, 0.1152], ["Pr", 0.3468, 0.8001, 0.8653], ["O", 0.8928, 0.4608, 0.9053], ["Pr", 0.8223, 0.1518, 0.2775], ["Pr", 0.811, 0.8209, 0.1778], ["Zr", 0.1013, 0.0449, 0.444], ["Pr", 0.2018, 0.1986, 0.7147], ["O", 0.4241, 0.4558, 0.1559], ["O", 0.5116, 0.5783, 0.701], ["O", 0.6817, 0.6916, 0.5786], ["O", 0.5105, 0.2116, 0.0277], ["Pr", 0.2972, 0.3895, 0.4646], ["O", 0.1286, 0.0629, 0.0829], ["O", 0.2375, 0.9311, 0.7275], ["Zr", 0.1715, 0.7549, 0.4318], ["Zr", 0.0317, 0.616, 0.2515], ["O", 0.5706, 0.2401, 0.7997]]}, "structure_after_r2scan": {"lattice_angstrom": [[11.657, 0.263, 0.136], [0.263, 11.172, 0.369], [0.136, 0.369, 11.454]], "sites_fractional": [["Zr", 0.0631, 0.3469, 0.2379], ["Zr", 0.4959, 0.9263, 0.128], ["O", 0.0577, 0.1009, 0.6154], ["Pr", 0.8461, 0.6841, 0.521], ["Pr", 0.2903, 0.187, 0.0984], ["O", 0.6043, 0.9923, 0.9604], ["Zr", 0.9794, 0.1119, 0.9876], ["Pr", 0.5586, 0.1852, 0.5979], ["O", 0.2305, 0.6114, 0.5378], ["O", 0.4227, 0.0621, 0.7145], ["Zr", 0.5279, 0.0954, 0.3485], ["O", 0.7882, 0.4955, 0.466], ["O", 0.103, 0.5187, 0.9001], ["Pr", 0.9511, 0.3533, 0.524], ["O", 0.4627, 0.6626, 0.979], ["O", 0.8503, 0.6702, 0.2985], ["O", 0.4622, 0.2426, 0.4079], ["Zr", 0.339, 0.9511, 0.5917], ["O", 0.6105, 0.7843, 0.1539], ["O", 0.4141, 0.4016, 0.922], ["Pr", 0.0016, 0.7055, 0.953], ["Zr", 0.0632, 0.9266, 0.713], ["O", 0.6757, 0.0161, 0.663], ["O", 0.8963, 0.9283, 0.6631], ["O", 0.1528, 0.2142, 0.3258], ["O", 0.8263, 0.2137, 0.6173], ["O", 0.3068, 0.1884, 0.8966], ["O", 0.1696, 0.363, 0.0916], ["Pr", 0.7797, 0.9398, 0.8344], ["O", 0.8058, 0.7736, 0.9797], ["Zr", 0.8235, 0.0484, 0.5475], ["O", 0.6376, 0.5275, 0.0996], ["Pr", 0.4844, 0.6277, 0.2097], ["O", 0.3822, 0.3249, 0.6553], ["Pr", 0.6614, 0.637, 0.915], ["Zr", 0.9965, 0.4005, 0.9809], ["Zr", 0.4927, 0.4026, 0.765], ["Zr", 0.6182, 0.8554, 0.6004], ["O", 0.9037, 0.3291, 0.3234], ["Pr", 0.2817, 0.5317, 0.9951], ["O", 0.1429, 0.3627, 0.6014], ["O", 0.1626, 0.9349, 0.3318], ["Zr", 0.5462, 0.3861, 0.0503], ["Zr", 0.3866, 0.6532, 0.6102], ["Pr", 0.7862, 0.3348, 0.783], ["Zr", 0.4583, 0.1042, 0.8766], ["O", 0.4496, 0.8154, 0.681], ["O", 0.3008, 0.6219, 0.7658], ["O", 0.5016, 0.9885, 0.4963], ["O", 0.0441, 0.7488, 0.7532], ["O", 0.3834, 0.8148, 0.1943], ["O", 0.0053, 0.7807, 0.1453], ["O", 0.8488, 0.0389, 0.1009], ["O", 0.0276, 0.7065, 0.438], ["O", 0.4109, 0.0557, 0.23], ["O", 0.2, 0.736, 0.988], ["Zr", 0.6139, 0.5168, 0.5099], ["Pr", 0.1948, 0.8736, 0.1387], ["O", 0.1574, 0.8987, 0.5532], ["O", 0.9438, 0.0701, 0.4117], ["Zr", 0.6792, 0.1299, 0.0418], ["O", 0.796, 0.1545, 0.9079], ["O", 0.6005, 0.5081, 0.3364], ["O", 0.693, 0.7793, 0.7465], ["O", 0.7573, 0.8851, 0.4885], ["O", 0.4342, 0.5296, 0.4871], ["O", 0.6317, 0.3739, 0.6328], ["O", 0.0945, 0.4681, 0.3523], ["O", 0.3788, 0.9673, 0.996], ["O", 0.6885, 0.2798, 0.136], ["O", 0.012, 0.2597, 0.8736], ["O", 0.9896, 0.9667, 0.8806], ["O", 0.6911, 0.131, 0.4221], ["O", 0.6412, 0.0268, 0.203], ["O", 0.6306, 0.4297, 0.8861], ["O", 0.2723, 0.1113, 0.5248], ["O", 0.9205, 0.5003, 0.6553], ["Pr", 0.1093, 0.5555, 0.6936], ["Pr", 0.7737, 0.4859, 0.2493], ["O", 0.3529, 0.8011, 0.4878], ["O", 0.1941, 0.6904, 0.2718], ["O", 0.9579, 0.2599, 0.108], ["O", 0.985, 0.5155, 0.1411], ["Pr", 0.351, 0.8029, 0.8682], ["O", 0.8591, 0.4868, 0.9217], ["Pr", 0.8267, 0.158, 0.2665], ["Pr", 0.7959, 0.8378, 0.172], ["Zr", 0.1208, 0.0653, 0.4427], ["Pr", 0.2152, 0.1935, 0.7153], ["O", 0.4117, 0.4457, 0.1479], ["O", 0.5255, 0.5657, 0.6927], ["O", 0.6326, 0.6937, 0.5208], ["O", 0.5068, 0.1975, 0.0375], ["Pr", 0.2999, 0.3848, 0.4666], ["O", 0.1279, 0.0715, 0.0672], ["O", 0.2334, 0.9548, 0.7502], ["Zr", 0.1927, 0.7673, 0.4288], ["Zr", 0.0277, 0.6378, 0.2702], ["O", 0.569, 0.2234, 0.8028]]}, "run_times": ["r²SCAN and HSE06 on the channel's crystal in our DFT code (8 atoms): 8 s on 16 vCPUs (Intel Xeon).", "melt, quench and vibrations of the glass with PET-MAD, 6 runs (99 atoms): 1,091 to 2,233 s each on 4 vCPUs (AMD EPYC, Intel Xeon).", "r²SCAN relaxation of the glass in our DFT code, 6 runs (99 atoms): 152 to 2,165 s each on 16 vCPUs (AMD EPYC, Intel Xeon).", "levels of the glass in our DFT code, once with HSE06 and twice with dielectric-dependent PBE0, 6 runs (99 atoms): 219 to 411 s each on 16 vCPUs (AMD EPYC, Intel Xeon).", "melt and quench of the insulator on the channel with PET-MAD, 10 runs (268 atoms): 625 to 1,461 s each on 16 vCPUs (AMD EPYC, Intel Xeon).", "r²SCAN relaxation of the stack in our DFT code, 10 runs (364 atoms): 320 to 1,356 s each on 16 vCPUs (AMD EPYC, Intel Xeon)."]}